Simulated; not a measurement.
{"formula": "NaNi4(CO3)3(OH)3·3H2O", "space_group": "P6_3", "property": "effective masses", "method": {"name": "r²SCAN+U+rVV10 without spin–orbit coupling or phonons, as the bare bands' conductivity masses, averaged over each edge's carriers at 300 K", "program": "The DFT code and BoltzTraP2 26.3.1"}, "notes": ["A carrier's mass is the harmonic mean over directions.", "The distance to the next band is the least at one k-point, among the states within 0.1 eV of the edge.", "The moments are held in their order, which a real crystal may have lost at 300 K. Another order, even of nearly the same energy, can halve or double a heavy mass.", "Values are capped at 50 mₑ. A heavier mass is only rough, and the interpolation's noise can make it far too light.", "These masses can depend strongly on the U, and with the same U two codes differed by a quarter in one of our tests. Real carriers in such a crystal may hop as small polarons, which are left out.", "Coordinates of k are in the reciprocal axes of the conventional cell.", "The remaining notes are on the crystal's structure and ground state.", "In our tests on oxides of divalent Mn or Ni, the gap in r²SCAN with a U was mostly too narrow, by up to 1.8 eV.", "r²SCAN+U+rVV10 can choose the wrong magnetic order, or give one to a crystal that really has none."], "caution": "Some of these results are doubtful; see the notes after them.", "values": {"electron_mass_mₑ": "over 50", "electron_masses_by_direction_mₑ": {"in the ab plane": "over 50", "along c": "over 50"}, "electron_density_of_states_mass_mₑ": 34, "effective_density_of_conduction_states_at_300_K_per_cm3": 4.9e+21, "conduction_bottom_at": "M", "distance_to_the_next_conduction_band_of_its_spin_eV": 0.0, "hole_mass_mₑ": 13, "hole_masses_by_direction_mₑ": {"in the ab plane": "over 50", "along c": 4.7}, "hole_density_of_states_mass_mₑ": 15, "effective_density_of_valence_states_at_300_K_per_cm3": 1.4e+21, "valence_top_at": "near k = (0.33, 0.33, 0.12)", "distance_to_the_next_valence_band_of_its_spin_eV": 0.0}, "structure": {"cell": {"a": 10.271, "c": 6.052}, "sites": [["Na", "2a", 0, 0, -0.0029], ["Ni", "2b", "1/3", "2/3", 0.2364], ["Ni", "6c", 0.0024, 0.4878, 0.1247], ["H", "6c", 0.0283, 0.2396, 0.2193], ["H", "6c", 0.083, 0.8048, 0.2434], ["H", "6c", 0.1628, 0.4437, 0.4415], ["C", "6c", 0.2175, 0.7816, 0.8669], ["O", "6c", 0.086, 0.4217, 0.8662], ["O", "6c", 0.0923, 0.1965, 0.2492], ["O", "6c", 0.139, 0.5187, 0.3892], ["O", "6c", 0.1369, 0.7343, 0.6934], ["O", "6c", 0.1823, 0.702, 0.0453]], "relaxed_in": "r²SCAN+U+rVV10 (U = 2.4 eV on Ni)", "starting_structure": "a measured one from the Crystallography Open Database"}, "ground_state": {"method": "r²SCAN+U+rVV10", "program": "dft", "energy_above_hull_meV_per_atom": 6, "magnetic_order": "antiferromagnetic"}, "notes_on_the_results": {"notes": ["The conduction band comes within 0.02 eV of its bottom at a point near k = (0.33, 0.33, 0.13) too.", "Electrons, whose edge lies at M: 170 mₑ in the ab plane and 120 along c, with a harmonic mean of 150. Their band comes within 0.02 eV of that edge at a point near k = (0.33, 0.33, 0.13), where the gap counts as direct. Their density-of-states mass, with all bands and valleys, is 33.7 mₑ. Two bands of one spin meet at the edge, to within 5 meV.", "The valence band comes within 0.02 eV of its top at a point near k = (0.33, 0.33, 0.13) too.", "Holes, whose edge lies at a point near k = (0.33, 0.33, 0.12): 120 mₑ in the ab plane and 4.71 along c, with a harmonic mean of 13.1. Their band comes within 0.02 eV of that edge at a point near k = (0.33, 0.33, 0.13), where the gap counts as direct. Their density-of-states mass, with all bands and valleys, is 14.9 mₑ. At the edge's own wavevector, the next band of its spin lies 0.10 eV lower. Among the states within 0.1 eV of the edge, that vertical distance falls to zero."], "on_the_method": {"known_error": "We have no test on magnets or on bands as narrow as its electrons' and holes', whose masses depend strongly on the functional and the U, and whose real carriers often hop as small polarons."}}, "run_times": {"this_property": ["r²SCAN+U+rVV10 single point with band energies, 8 runs (64 atoms, 96 k-points, spin-polarised): from 45 s (bands at 2 k-points) to 4.3 min (bands at 204 k-points) on 16 vCPUs (AMD EPYC), summing to 23 min.", "BoltzTraP2, band interpolation and Boltzmann transport (64 atoms, 26 bands, 360 irreducible k-points): 7 s on 4 vCPUs (AMD EPYC).", "Together these used 6.1 vCPU-hours."]}}